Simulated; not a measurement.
{"formula": "LiAg2PdCl6", "space_group": "P1", "property": "relaxed structure and formation energy", "method": {"name": "r²SCAN", "program": "dft", "known_error": "On oxides and halides in our tests, it missed measured formation enthalpies by 0.07 eV per atom and volumes by 1% on average. Its competing phases and elements may have used any of our builds. Put on one zero, their energies agreed within 0.13 meV per atom in nine of ten, but about one magnetic run in fifty ended in another state."}, "notes": ["A learned potential took the relaxation's first steps, and DFT finished it. No distortion of lower symmetry was looked for, except any that an order of spins or orbitals brings, so the crystal may be unstable against one.", "The hull is built from a list of measured and predicted phases of these elements, in the same method. Most of those were relaxed by a learned potential and then loosely by DFT, which in a few left the potential's cell as it was.", "In our tests the cohesive energies of 22 transition metals missed by 0.4 eV per atom on average, and a compound carries its elements' errors in proportion.", "A label such as Ag1 counts that element's sites, in the structure's order.", "The formation energy is relative to bcc Li, fcc Ag, fcc Pd (ferromagnetic in r²SCAN, unlike the real metal; the moments lower that metal by about 10 meV per Pd atom) and Cl₂ molecules.", "Our list of phases has no other structure of this formula, so none was compared.", "Its gap is called direct or indirect in the zone of the magnetic cell, which is twice as large as the crystal's primitive cell and folds its bands.", "r²SCAN can choose the wrong magnetic order, or give one to a crystal that really has none."], "caution": "Some of these results are doubtful; see the notes after them.", "structure": {"cell": {"a": 6.414, "b": 6.569, "c": 6.706, "alpha": 62.38, "beta": 66.74, "gamma": 75.24}, "sites": [["Li", "1a", 0, 0, 0], ["Ag", "1a", 0.3793, 0.01, 0.2561], ["Ag", "1a", 0.7108, 0.6744, 0.8062], ["Pd", "1a", 0.6606, 0.3403, 0.4734], ["Cl", "1a", 0.4044, 0.0288, 0.8577], ["Cl", "1a", 0.4188, 0.6274, 0.5898], ["Cl", "1a", 0.4363, 0.3751, 0.2548], ["Cl", "1a", 0.8826, 0.3219, 0.691], ["Cl", "1a", 0.9028, 0.0337, 0.3786], ["Cl", "1a", 0.9121, 0.637, 0.0929]], "relaxed_in": "r²SCAN", "before_relaxation": {"source": "a calculated one from the Alexandria database", "space_group": "P1", "cell": {"a": 6.534, "b": 6.62, "c": 6.809, "alpha": 62.29, "beta": 66.44, "gamma": 75.63}, "sites": [["Li", "1a", 0, 0, 0], ["Ag", "1a", 0.3731, 0.0035, 0.2592], ["Ag", "1a", 0.7143, 0.6686, 0.8109], ["Pd", "1a", 0.6668, 0.3346, 0.474], ["Cl", "1a", 0.4074, 0.0236, 0.8612], ["Cl", "1a", 0.429, 0.6233, 0.5851], ["Cl", "1a", 0.446, 0.3621, 0.2596], ["Cl", "1a", 0.8846, 0.3221, 0.6887], ["Cl", "1a", 0.9068, 0.0291, 0.3818], ["Cl", "1a", 0.9165, 0.6323, 0.0904]]}}, "values": {"formation_energy_eV_per_atom": -0.882, "energy_above_hull_meV_per_atom": 43, "cohesive_energy_eV_per_atom": 2.8, "band_gap_eV": 0.63, "gap_is_direct": false, "least_direct_gap_eV": 0.74, "density_g_per_cm3": 3.93, "volume_Å3_per_atom": 22.91, "magnetic_order": "antiferromagnetic", "kind_of_order_is_decided_in_this_method": true, "net_moment_μB_per_formula_unit": 0.0, "dimensions_of_bonding": 3, "is_polar": true, "nearest_neighbours_Å": {"Li–Cl": 2.33, "Pd–Cl": 2.34, "Ag–Cl": 2.51}, "neighbours": {"Li": "4 Cl at 2.33 to 2.47 Å [LiCl₄ tetrahedron, angles 99 to 118°]", "Ag1": "4 Cl (2 at 2.51, 1 at 2.56 and 1 at 2.82 Å) [AgCl₄, with angles of 87 to 121°]", "Ag2": "6 Cl at 2.60 to 2.93 Å [AgCl₆ octahedron, uneven bonds, angles 72 to 106°]", "Pd": "6 Cl at 2.34 to 2.65 Å [PdCl₆ octahedron, uneven bonds]", "Cl1 and Cl5": "1 Li at 2.41 to 2.47 Å, 2 Ag at 2.56 to 2.82 Å and 1 Pd at 2.38 to 2.65 Å", "Cl2 and Cl3": "1 Pd at 2.34 Å and 2 Ag (1 at 2.51 and 1 at 2.85 to 2.93 Å)", "Cl4 and Cl6": "1 Pd at 2.36 to 2.58 Å, 1 Li at 2.33 to 2.39 Å and 1 Ag at 2.60 to 2.62 Å"}, "shortest_distances_of_other_pairs_Å": {"Li–Ag": 3.52, "Ag–Pd": 3.88}, "lowest_mixture_of_other_formulas": [{"formula": "Ag2PdCl6", "space_group": "Pnnm", "share_of_atoms": 0.45, "formation_energy_eV_per_atom": -0.628, "structure_is_from": "OQMD"}, {"formula": "AgCl", "space_group": "Fm-3m", "share_of_atoms": 0.2, "formation_energy_eV_per_atom": -0.642, "structure_is_from": "the Materials Project"}, {"formula": "LiCl", "space_group": "Fm-3m", "share_of_atoms": 0.2, "formation_energy_eV_per_atom": -2.071, "structure_is_from": "the Materials Project"}, {"formula": "PdCl2", "space_group": "R-3", "share_of_atoms": 0.15, "formation_energy_eV_per_atom": -0.67, "structure_is_from": "the Materials Project"}], "energy_above_that_mixture_meV_per_atom": 43}, "notes_on_the_results": {"notes": ["Through its 4 Cl, Li shares an edge with 1 Ag, and corners with 4 Ag and 4 Pd. Through its 4 Cl, Ag1 shares an edge with 1 Li, and corners with 4 Ag (Ag–Cl–Ag 104 to 113°) and 4 Pd. Through its 6 Cl, Ag2 shares edges with 3 Pd, and corners with 4 Li and 4 Ag (Ag–Cl–Ag 104 to 113°). Through its 6 Cl, Pd shares edges with 3 Ag, and corners with 4 Li and 4 Ag.", "Without a U, the gap in r²SCAN of a compound with moments on an open d shell can be several times too narrow."]}, "run_times": {"relaxation_and_ground_state": ["The learned potential PET-MAD, first guess at the structure, which DFT may not use (10 atoms): 15 s on 4 vCPUs (AMD EPYC).", "r²SCAN single point, 3 runs (10 atoms): from 16 s (4×4×4 k-mesh, light settings) to 53 s (48 k-points, spin-polarised) on 4 vCPUs (Intel Xeon), summing to 1.8 min.", "r²SCAN single point, 11 runs (spin-polarised): from 8 s (20 atoms, 32 k-points, light settings) to 66 s (20 atoms, 108 k-points) on 16 vCPUs, summing to 4.9 min.", "r²SCAN relaxation (10 atoms, 100 k-points, spin-polarised, 6 steps): 16 s on 16 vCPUs (AMD EPYC).", "r²SCAN single point with band energies, 3 runs (20 atoms, 108 k-points, spin-polarised): from 59 s (bands at 172 k-points) to 2.1 min (bands at 59 k-points) on 16 vCPUs, summing to 4.5 min.", "Together these used 2.7 vCPU-hours."]}}